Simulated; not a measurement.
{"formula": "CsK4Ag3F12", "space_group": "Im-3", "property": "magnetic ground state among collinear orders", "method": {"name": "r²SCAN", "program": "dft", "known_error": "On oxides and halides that come out as metals without a U in our tests, it told rightly whether a magnet has a net moment or is an antiferromagnet in 25 of 44, and gave moments to 32 of 38 that have no magnetic order. Its competing phases and elements may have used any of our builds. Put on one zero, their energies agreed within 0.13 meV per atom in nine of ten, but about one magnetic run in fifty ended in another state."}, "notes": ["The moments are spins alone, and a site's is that within a sphere whose radius is about 0.4 of its atom's shortest bond.", "The polarisation is averaged over about 0.1 eV.", "Without a U, r²SCAN can turn an insulating oxide or halide with moments into a metal.", "r²SCAN can give a metal moments that are too large, or that the real one lacks, and can choose the wrong order."], "caution": "Some of these results are doubtful; see the notes after them.", "values": {"magnetic_order": "ferromagnetic", "kind_of_order_is_decided_in_this_method": false, "net_moment_μB_per_formula_unit": 2.0, "magnetisation_T": 0.061, "site_moments_μB": {"Ag": 0.36, "F": 0.07}, "spin_polarisation_at_fermi_level_percent": 100, "whole_band_gap_of_the_insulating_spin_eV": 2.5, "list_of_orders": [{"order": "parallel spins", "energy_meV_per_magnetic_atom": 0}, {"order": "spins opposed in 2/3 of the Ag–Ag pairs at 4.56 Å", "energy_meV_per_magnetic_atom": 0.0}, {"order": "spins opposed in all of the Ag–Ag pairs at 4.56 Å", "energy_meV_per_magnetic_atom": 1.3}, {"order": "spins opposed in 1/3 of the Ag–Ag pairs at 4.56 Å", "energy_meV_per_magnetic_atom": 1.3}]}, "structure": {"cell": {"a": 9.129}, "sites": [["Cs", "2a", 0, 0, 0], ["K", "8c", 0.25, 0.25, 0.25], ["Ag", "6b", 0, 0.5, 0.5], ["F", "24g", 0, 0.151, 0.338]], "relaxed_in": "r²SCAN", "starting_structure": "a calculated one from the Alexandria database"}, "ground_state": {"method": "r²SCAN", "program": "dft", "energy_above_hull_meV_per_atom": 48}, "notes_on_the_results": {"notes": ["By their coarse meshes of k-points, the list's energies can be several meV off.", "The magnetic order is undecided, since the lowest states are too close to rank with confidence. One of them has a net moment of 0.7 μB per formula unit, and the values are for another.", "This is the lowest state found from five collinear starts. The list's distances and energies, per Ag, are from rougher runs with fewer k-points, on the structure relaxed from parallel spins. With the full k-points, and relaxed only where that promised a gain, the best other state lies within 0.1 meV per Ag of it. The list leaves out the state without moments, which lies at +150.", "The ground state's Fermi level lies less than 0.1 eV above a gap of about 1.6 eV, with 2 electrons between them for every 20 atoms, and less than 0.1 eV below a gap of about 0.9 eV, with 1 hole between them for every 20 atoms. It is a half-metal, with its gap in the minority spin."]}}